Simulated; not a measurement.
{"property": "hyperfine couplings of a paramagnetic defect, as ESR and ENDOR would see them", "host": "3C-SiC", "formula": "SiC", "defect": "Au on a site of Si", "symbol": "Au_Si", "charge": 0, "spin_S": "3/2", "method": "Every coupling is calculated by DFT, and not measured, in the plane-wave PAW program VASP 6.6.1 (a patched build), with the tensors as in Szász, Hornos, Marsman and Gali (Phys. Rev. B 88, 075202). Each is under its method's name: the screened hybrid HSE06; DD-PBE0, an unscreened hybrid with a share of 1/ε∞ = 0.153 of exact exchange (with ε∞ from r²SCAN in our DFT code); the meta-GGA r²SCAN; or the GGA PBEsol. With less exact exchange a trapped carrier tends to spread further. The cell has 216 sites, on r²SCAN's lattice from our DFT code, with the Γ point alone, a cutoff of 400 eV and the PAW files Au, C and Si_GW. The starting structure and the spin came from an earlier search over sites, shapes and spins, in r²SCAN and HSE06 in our DFT code. HSE06 relaxed it at that spin, aiming at forces under 0.05 eV/Å. Each method was then made self-consistent at that one structure and spin, from HSE06's orbitals. The contact term includes VASP's perturbative term for the core's polarisation at Au and C, which VASP finds with a GGA's potential in every method. It leaves out the frozen core's polarisation at Si. No quadrupole coupling is given for Au, as the field gradient there depends too much on the PAW file or on spin–orbit coupling. No zero-field splitting is given, since this method can't give one for spins on heavier atoms or on separate anions. The calculation is scalar-relativistic, with no spin–orbit coupling, and so has no g shift and no orbital term. It has no vibrations either. Nuclear spins, moments and abundances are from EasySpin's table, after Stone (IAEA INDC(NDS)-0658 and 0650).", "lab_check": "For transition-metal guests' own nuclei, the method missed its check against 28 measured couplings: HSE06's median error in a coupling's size was 39%, with 8 within 30%. DD-PBE0's was 39%, r²SCAN's 51% and PBEsol's 48%. Even the 16 d³ and d⁵ ions of V to Fe, which have little orbital moment, were all too small in size in HSE06, by 30 to 57%. The 5 d⁷ and d⁸ ions of Co, Ni and Cu, whose orbital term is left out, were all too large, by 15 to 216%. For nuclei other than transition-metal guests' own, the method passed its check against 73 measured couplings of 45 centres: HSE06's median error in a coupling's size was 7%, with 65 within 30%. DD-PBE0's was 7%, r²SCAN's 10% and PBEsol's 19%. HSE06's median error in 16 measured quadrupole couplings' sizes was 8%, and 58 of 71 centres had the point group of their source's model. Signs weren't checked, and many of the measured values were read from abstracts or from others' tables. Another 8 measured centres have no finished calculation.", "known_error": "In tests in HSE06 on a few centres, the largest coupling of the atom with the most spin changed by up to 7% in a cell twice as large (5 centres, in SiC, AlN, Si₃N₄ and HfO₂), by up to 3% with a higher cutoff and finer grids (9 centres), and by under 1% when relaxed further (10). In the first two of those tests, weaker couplings changed by up to 11% and 6%. All of those were at the Γ point. For five more centres in smaller cells of InGaZnO₄, In₂O₃ and ZnO, three of them at a mean-value point, the higher cutoff and finer grids changed none by over 4%. In narrower gaps the spin reaches further, and the errors are larger: for Se⁺ in Si, in PBEsol, 512 sites on a mesh changed the nearest Si's coupling by about 20%, and a weaker one by over a factor of two. Each PAW file was tested on a few small radicals or free ions, against all-electron X2C in PySCF in the same functional, with the coupling's operator by our own code. Each isotope below has VASP's error in a for the worst test with s-like spin, and for the worst with pure p or d spin, whose a comes from polarisation alone, where there was such a test. Those errors are percentages of the all-electron HSE06 value, and a positive one lies on the side away from zero. With p or d spin, much of r²SCAN's and PBEsol's difference from HSE06 in a is this error in the core's treatment, so b and the atoms' spins compare the functionals more fairly. The field gradients weren't tested in that way. Quadrupole couplings of B, Zn, Ga, Ge and In may be somewhat off. Searching 47 defects again, with three times the random moves, found a state that was over 0.1 eV lower at 5 of their 154 stable charges (3%), all in oxides.", "definitions": "Couplings are for H = S·A·I, with the state's whole spin S, and include the sign of the isotope's magnetic moment. The isotropic part a is the contact term. The axial part b is half of the dipolar principal value of largest size, so an axial tensor has a + 2b along its axis and a − b across it. At g = 2, 28.0 MHz splits a line by 1 mT. Vzz is the electric field gradient's principal value of largest size, and η is |Vxx − Vyy|/|Vzz|. In the methods other than HSE06, b and Vzz are from the principal values whose axes lie nearest to HSE06's. An atom's spin is the net spin, in electrons, of all the space that is nearer to it than to any other atom, so a vacancy's is shared among its neighbours. The parts by angular momentum are those within its PAW sphere, which misses much of a diffuse orbital and can take in some of a neighbour's. Places are in Å from the defect's middle. They and the axes are in the Cartesian frame of the primitive cell below. A small v is a vacancy.", "notes": ["Another state, with Sz = 1/2, was relaxed too, and in HSE06 lies 0.16 eV above this one. That one has opposed spins, and so is a mixture of spin states, whose own energies usually lie further apart.", "Spin lies in the d shell of Au. Except in high-spin d⁵ and octahedral d³, the missing orbital term can change its couplings by up to a factor of three, or even their sign.", "No mesh was run in this host to show the one k-point's error. In most centres in 4H-SiC a mesh moves some shell's coupling by over a tenth in PBEsol, so some here are probably as rough."], "structure_in_HSE06": {"in_words": "One Au lies on a 4-fold site of Si, with 4 C at 2.12 to 2.13 Å.", "atoms_as_element_x_y_z_spin": ["Au 0.00 0.00 0.00 0.59", "C 1.23 1.23 1.23 0.40", "C -1.23 1.23 -1.23 0.40", "C 1.23 -1.23 -1.23 0.40", "C -1.23 -1.23 1.23 0.40"]}, "spin_on_all_atoms_by_element": {"HSE06": {"Au": 0.59, "C": 2.15, "Si": 0.26}, "DD-PBE0": {"Au": 0.58, "C": 2.12, "Si": 0.29}, "r²SCAN": {"Au": 0.57, "C": 2.17, "Si": 0.26}, "PBEsol": {"C": 2.06, "Si": 0.4}}, "isotopes": {"¹⁹⁷Au": {"I": "3/2", "γ/2π_MHz/T": 0.741, "Q_barn": 0.547, "natural_abundance_percent": 100.0, "tests_on_radicals": {"with pure d spin": {"all_electron_a_in_HSE06_MHz": -179, "VASP's_error_percent": {"HSE06": -9, "PBEsol": 14}}, "with s-like spin": {"all_electron_a_in_HSE06_MHz": 2786, "VASP's_error_percent": {"HSE06": 5, "r²SCAN": 8, "PBEsol": 12}}, "VASP's_error_in_b_in_HSE06_percent": 25}}, "¹³C": {"I": "1/2", "γ/2π_MHz/T": 10.708, "natural_abundance_percent": 1.07, "tests_on_radicals": {"with s-like spin": {"all_electron_a_in_HSE06_MHz": 288, "VASP's_error_percent": {"HSE06": 1, "r²SCAN": 9, "PBEsol": 5}}, "with pure p spin": {"all_electron_a_in_HSE06_MHz": 83.2, "VASP's_error_percent": {"HSE06": 5, "r²SCAN": 40, "PBEsol": 19}}, "VASP's_error_in_b_in_HSE06_percent": 3}}, "²⁹Si": {"I": "1/2", "γ/2π_MHz/T": -8.465, "natural_abundance_percent": 4.6832, "tests_on_radicals": {"with s-like spin": {"all_electron_a_in_HSE06_MHz": -416, "VASP's_error_percent": {"HSE06": 1, "r²SCAN": -5, "PBEsol": 2}}, "with pure p spin": {"all_electron_a_in_HSE06_MHz": -145, "VASP's_error_percent": {"HSE06": 3, "r²SCAN": -15, "PBEsol": 8}}, "VASP's_error_in_b_in_HSE06_percent": -1}}}, "about_the_shells": "No symmetry was imposed on the runs. The approximate point group has those of the crystal's operations that keep the nearby atoms within 0.07 Å (0.2 Å in a flexible network, if its bonds match), and the main spins and their couplings within 15%, in HSE06 or on a mesh if one was run. Spins and tensors are averaged over it, since the supercell and its k-point often have less symmetry than the defect. Where they split like nuclei by more than that, the group found is too low. A shell is the nuclei of one element that lie about as far from the defect's middle and whose principal values match within about 5% of the largest, by symmetry or by chance. Its values are their mean, and its place, neighbours and axis are those of one of them. Only the defect's own atoms, those with the most spin and the most strongly coupled are given, and none that lies nearly as close to the defect's image in the next cell. The values are for one frozen structure, whose spin can be gathered on fewer atoms than ESR finds. A real centre that hops or tunnels between like distortions shows their average, and one on another of the host's sites may differ.", "approximate_point_group": "Td", "shells": [{"nucleus": "¹⁹⁷Au", "count": 1, "role": "the defect's own and the one with the most spin in HSE06", "place_Å": "0.00 0.00 0.00", "neighbours": "4 C at 2.12 to 2.13 Å", "spin_on_each_atom": {"HSE06": 0.589, "DD-PBE0": 0.584, "r²SCAN": 0.57, "PBEsol": 0.531}, "spin_in_its_sphere_in_HSE06": {"s": -0.021, "p": 0.25, "d": 0.316}, "isotropic_a_MHz": {"DD-PBE0": -64.3, "r²SCAN": -70.2}, "core's_part_of_a_in_HSE06_MHz": -16.7, "axial_b_MHz": {"HSE06": 0.0, "DD-PBE0": 0.0, "r²SCAN": 0.0, "PBEsol": 0.0}}, {"nucleus": "¹³C", "count": 4, "place_Å": "1.23 1.23 1.23", "from_the_nearest_atom_with_the_most_spin_Å": 2.12, "neighbours": "3 Si at 1.85 Å and 1 Au at 2.12 Å", "spin_on_each_atom": {"HSE06": 0.396, "DD-PBE0": 0.38, "r²SCAN": 0.383, "PBEsol": 0.336}, "spin_in_its_sphere_in_HSE06": {"s": 0.012, "p": 0.21}, "isotropic_a_MHz": {"DD-PBE0": 10.1, "r²SCAN": 19.5}, "core's_part_of_a_in_HSE06_MHz": -14.7, "axial_b_MHz": {"HSE06": 10.8, "DD-PBE0": 10.3, "r²SCAN": 10.7, "PBEsol": 8.6}, "principal_values_in_HSE06_MHz": [33.7, 1.31, 1.31], "axis_of_b_in_HSE06": "0.58 0.58 0.58"}, {"nucleus": "¹³C", "count": 12, "place_Å": "3.29 -1.09 -3.29", "from_the_nearest_atom_with_the_most_spin_Å": 4.78, "neighbours": "4 Si at 1.88 to 1.89 Å", "spin_on_each_atom": {"HSE06": 0.034, "DD-PBE0": 0.035, "r²SCAN": 0.037, "PBEsol": 0.038}, "spin_in_its_sphere_in_HSE06": {"s": 0.003, "p": 0.02}, "isotropic_a_MHz": {"DD-PBE0": 5.21, "r²SCAN": 6.25}, "core's_part_of_a_in_HSE06_MHz": -1.27, "axial_b_MHz": {"HSE06": 1.31, "DD-PBE0": 1.34, "r²SCAN": 1.4, "PBEsol": 1.39}, "principal_values_in_HSE06_MHz": [7.92, 4.0, 3.99], "axis_of_b_in_HSE06": "-0.68 0.30 0.68"}, {"nucleus": "²⁹Si", "count": 12, "place_Å": "2.20 0.00 -2.20", "from_the_nearest_atom_with_the_most_spin_Å": 3.12, "neighbours": "4 C at 1.85 to 1.89 Å", "spin_on_each_atom": {"HSE06": 0.017, "DD-PBE0": 0.018, "r²SCAN": 0.015, "PBEsol": 0.022}, "spin_in_its_sphere_in_HSE06": {"s": -0.001, "p": -0.003, "d": 0.01}, "isotropic_a_MHz": {"HSE06": 4.0, "DD-PBE0": 3.28, "r²SCAN": 3.62}, "axial_b_MHz": {"HSE06": -0.25, "DD-PBE0": -0.27, "r²SCAN": -0.24, "PBEsol": -0.28}, "principal_values_in_HSE06_MHz": [4.33, 4.18, 3.5], "axis_of_b_in_HSE06": "0.51 0.70 -0.51"}, {"nucleus": "²⁹Si", "count": 12, "place_Å": "0.00 4.37 4.37", "from_the_nearest_atom_with_the_most_spin_Å": 6.18, "neighbours": "4 C at 1.88 to 1.89 Å", "spin_on_each_atom": {"HSE06": 0.004, "DD-PBE0": 0.004, "r²SCAN": 0.004, "PBEsol": 0.005}, "spin_in_its_sphere_in_HSE06": {"p": 0.002, "d": 0.001}, "isotropic_a_MHz": {"DD-PBE0": -0.57, "r²SCAN": -0.75}, "axial_b_MHz": {"HSE06": -0.31, "DD-PBE0": -0.33, "PBEsol": -0.37}, "principal_values_in_HSE06_MHz": [-1.19, -0.28, -0.22], "axis_of_b_in_HSE06": "-0.47 0.62 0.62"}, {"nucleus": "²⁹Si", "count": 12, "place_Å": "4.36 -2.18 -2.18", "from_the_nearest_atom_with_the_most_spin_Å": 5.34, "neighbours": "4 C at 1.88 to 1.89 Å", "spin_on_each_atom": {"HSE06": 0.0, "DD-PBE0": 0.0, "r²SCAN": 0.0, "PBEsol": 0.001}, "spin_in_its_sphere_in_HSE06": {"p": -0.001}, "isotropic_a_MHz": {"DD-PBE0": 0.66, "r²SCAN": 0.81}, "axial_b_MHz": {"HSE06": -0.12, "DD-PBE0": -0.12, "r²SCAN": -0.12, "PBEsol": -0.1}, "principal_values_in_HSE06_MHz": [0.81, 0.77, 0.42], "axis_of_b_in_HSE06": "0.89 -0.32 -0.32"}, {"nucleus": "²⁹Si", "count": 12, "place_Å": "4.36 -2.18 2.18", "from_the_nearest_atom_with_the_most_spin_Å": 5.34, "neighbours": "4 C at 1.89 Å", "spin_on_each_atom": {"HSE06": 0.0, "DD-PBE0": 0.0, "r²SCAN": 0.0, "PBEsol": 0.001}, "isotropic_a_MHz": {"DD-PBE0": 0.45}, "axial_b_MHz": {"HSE06": -0.05, "DD-PBE0": -0.04, "r²SCAN": -0.04, "PBEsol": -0.04}, "principal_values_in_HSE06_MHz": [0.55, 0.51, 0.39]}, {"nucleus": "²⁹Si", "count": 6, "place_Å": "4.36 0.00 0.00", "from_the_nearest_atom_with_the_most_spin_Å": 4.36, "neighbours": "4 C at 1.89 Å", "spin_on_each_atom": {"HSE06": 0.001, "DD-PBE0": 0.001, "r²SCAN": 0.001, "PBEsol": 0.001}, "isotropic_a_MHz": {"HSE06": 0.4, "DD-PBE0": 0.37, "r²SCAN": 0.51}, "axial_b_MHz": {"HSE06": -0.11, "DD-PBE0": -0.11, "r²SCAN": -0.1, "PBEsol": -0.09}, "principal_values_in_HSE06_MHz": [0.55, 0.49, 0.18], "axis_of_b_in_HSE06": "1.00 0.00 0.00"}], "agreement_between_methods": {"about": "Each is against HSE06. The overlap is 1 − Σ|s − s′|/Σ(|s| + |s′|) over all atoms, and is 1 where their spins are the same. The counts and the mean are over the shells above that have a principal value of 5 MHz or more in HSE06, and the mean is of the changes' sizes, in the principal value whose axis lies nearest to that of HSE06's largest.", "DD-PBE0": {"overlap_of_the_atoms'_spins": 0.98, "shells_with_the_same_sign_of_a": "3 of 3", "same_strongest_shell": true, "mean_change_in_the_largest_principal_value_percent": 9}, "r²SCAN": {"overlap_of_the_atoms'_spins": 0.97, "shells_with_the_same_sign_of_a": "3 of 3", "same_strongest_shell": true, "mean_change_in_the_largest_principal_value_percent": 15}, "PBEsol": {"overlap_of_the_atoms'_spins": 0.9, "shells_with_the_same_sign_of_a": "3 of 3", "same_strongest_shell": true, "mean_change_in_the_largest_principal_value_percent": 29}}, "host_crystal": {"space_group": "F-43m", "primitive_cell_Å": ["2.1783 -2.1783 0.0000", "-2.1783 0.0000 -2.1783", "2.1783 2.1783 0.0000"], "supercell_matrix": [[-3, 0, 3], [-3, 0, -3], [-3, -6, -3]], "nearest_image_Å": 13.1}, "run_times": ["a rough start in PBEsol or PBEsol+U, an HSE06 relaxation, and the couplings in HSE06 and then in the three other methods, in VASP (216 atoms): 9,699 s on 16 vCPUs (AMD EPYC).", "a rough start in PBEsol or PBEsol+U and an HSE06 relaxation of the other state, in VASP (216 atoms): 4,845 s on 16 vCPUs (AMD EPYC)."]}